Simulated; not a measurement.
{"formula": "WO(P2O7)", "space_group": "Pnma", "property": "orbital make-up of the electronic states", "method": {"name": "r²SCAN+rVV10, with Löwdin's projections of the states", "program": "our DFT code", "known_error": "In our tests on 61 crystals, our DFT code and VASP agreed within 0.05 eV on a centre and 1 point on a share nine times in ten, but another choice of orbitals often changes a share by 10 to 60% of itself, and typically moves a centre by 0.1 eV, or by 0.3 for an early metal's d and 0.7 for a metal's p."}, "notes": ["Our DFT code projects the states on free atoms' orbitals, made orthogonal by Löwdin's method, and our own script averages over energy, so counts and shares are approximate.", "A shell's centre is the mean energy of the middle 80% of its filled states, over all its element's atoms, and its marks are the means around their 10% and 90% points. Its count includes its share of the bonds, so a formally empty shell has one too.", "What a shell has below the lowest energy that is counted, as in the 2s bands of N, O and F, is left out, so its count can be short.", "Energies are from the valence-band top, and states are counted down to −12 eV. A shell may have gaps between its marks, so its centre is a mean and needn't be a level. Weight in a distant band can pull a mark far out, and the centre too.", "The shares of the highest filled and the lowest empty state are means over any states that are degenerate with them. Those within 0.3 eV can differ, since a flatter band nearby can outweigh that state.", "The rest of the states lies in shells that aren't named, such as most elements' outer s, or in no orbital, as between the atoms. Most metals' empty p shells aren't projected on, so their neighbours' counts and shares take in part of that weight.", "These states are calculated without spin–orbit coupling, which would split W 5d.", "The remaining notes are on the crystal's structure and ground state.", "A real form can lie above another if it is made at high pressure or temperature. DFT can also misrank two forms, as r²SCAN puts rutile above anatase, and hcp Co above bcc.", "The gap in r²SCAN+rVV10 is typically 20 to 30% too narrow, by our tests."], "structure": {"cell": {"a": 16.354, "b": 5.164, "c": 6.64}, "sites": [["W", "4c", 0.1254, 0.25, 0.1158], ["P", "4c", 0.3333, 0.25, 0.2854], ["P", "4c", 0.4254, 0.25, 0.9001], ["O", "4c", 0.0131, 0.25, 0.6371], ["O", "4c", 0.0243, 0.25, 0.0697], ["O", "4c", 0.2546, 0.25, 0.173], ["O", "4c", 0.4065, 0.25, 0.134], ["O", "8d", 0.1248, 0.5143, 0.318], ["O", "8d", 0.1556, 0.5104, 0.9171]], "relaxed_in": "r²SCAN+rVV10", "starting_structure": "a calculated one from the Materials Project"}, "values": {"filled_shells": {"W 5d": {"electrons_per_atom": 3.1, "centre_eV": -4.93, "lower_mark_eV": -8.3, "upper_mark_eV": -2.3}, "P 3p": {"electrons_per_atom": 1.1, "centre_eV": -5.84, "lower_mark_eV": -9.6, "upper_mark_eV": -1.8}, "O 2p": {"electrons_per_atom": 4.9, "centre_eV": -3.28, "lower_mark_eV": -7.6, "upper_mark_eV": -0.7}}, "shares_within_0.3_eV_of_the_valence_band_top_percent": {"O 2p": 95, "P 3p": 3, "W 5d": 1, "the rest": 2}, "shares_within_0.3_eV_of_the_conduction_band_bottom_percent": {"W 5d": 69, "O 2p": 21, "P 3p": 4, "the rest": 5}, "shares_of_the_highest_filled_state_percent": {"O 2p": 96, "P 3p": 2, "the rest": 2}, "shares_of_the_lowest_empty_state_percent": {"W 5d": 69, "O 2p": 19, "P 3p": 5, "the rest": 7}}, "ground_state": {"method": "r²SCAN+rVV10", "program": "our DFT code", "energy_above_hull_meV_per_atom": 14, "magnetic_order": "none"}, "notes_on_the_results": {"notes": ["The remaining notes are on the crystal's structure and ground state.", "The crystal lies 14 meV per atom above another structure of this formula, one from the Materials Project in space group C2/m."]}, "run_times": {"this_property": ["Our DFT code, r²SCAN+rVV10 single point with density of states (44 atoms, 60 k-points, 396-point k-mesh for the density of states): 81 s on 16 vCPUs (AMD EPYC)."]}}